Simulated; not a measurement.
{"formula": "NaCo(SO4)F·2H2O", "space_group": "P2_1/m", "property": "altermagnetism and spin splitting", "method": {"name": "r²SCAN+U (U = 2.3 eV on Co)", "program": "dft", "known_error": "Its classing of a given order agreed with a second analysis for all 137 antiferromagnets in our tests, so it is as sure as the calculated order and structure."}, "notes": ["The remaining notes are on the crystal's structure and ground state.", "In our tests on oxides, the gap in r²SCAN with a U missed measured ones by 0.5 eV on average, and was about as often too wide as too narrow.", "r²SCAN+U can choose the wrong magnetic order, or give one to a crystal that really has none."], "values": {"is_altermagnet": false, "largest_spin_moment_within_a_sphere_μB": 2.61, "best_other_order_less_best_altermagnet_meV_per_magnetic_atom": -9.3}, "structure": {"cell": {"a": 5.695, "b": 7.279, "c": 7.184, "beta": 113.67}, "sites": [["Na", "2e", 0.3763, 0.25, 0.805], ["Co", "2a", 0, 0, 0], ["H", "4f", 0.2974, 0.5904, 0.3777], ["H", "4f", 0.4244, 0.0715, 0.3065], ["S", "2e", 0.8522, 0.25, 0.3058], ["O", "2e", 0.1159, 0.25, 0.4557], ["O", "2e", 0.6688, 0.25, 0.4093], ["O", "4f", 0.2067, 0.5838, 0.8266], ["O", "4f", 0.3319, 0.5449, 0.2634], ["F", "2e", 0.1423, 0.25, 0.9887]], "relaxed_in": "r²SCAN+U (U = 2.3 eV on Co)", "starting_structure": "a measured one, of the deuterated compound, from the Crystallography Open Database"}, "ground_state": {"method": "r²SCAN+U", "program": "dft", "energy_above_hull_meV_per_atom": 0, "magnetic_order": "antiferromagnetic"}, "notes_on_the_results": {"notes": ["In the calculated order, spins are opposed in all of the Co–Co pairs at 3.64 Å. The real crystal's pattern can be another.", "It isn't an altermagnet, since a translation takes one spin's atoms to the other's, which makes the two spins' bands the same at every k-point. Of the orders that were searched, the best altermagnet lies 9.3 meV per Co higher. That compares the best order of each sort on the structure and k-points of the search's rougher runs, and so leaves out what each gains by relaxing."]}}